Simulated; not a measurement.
{"formula": "Sc3NiGe3", "space_group": "C2/m", "property": "relaxed structure and formation energy", "method": {"name": "r²SCAN", "program": "dft", "known_error": "On alloys and other crystals with few anions or none in our tests, it missed measured formation enthalpies by 0.05 eV per atom and volumes by 1.5% on average. Its competing phases and elements may have used any of our builds. Put on one zero, their energies agreed within 0.13 meV per atom in nine of ten, but about one magnetic run in fifty ended in another state."}, "notes": ["A learned potential took the relaxation's first steps, and DFT finished it. No distortion of lower symmetry was looked for, except any that an order of spins or orbitals brings, so the crystal may be unstable against one.", "The hull is built from a list of measured and predicted phases of these elements, in the same method. Most of those were relaxed by a learned potential and then loosely by DFT, which in a few left the potential's cell as it was.", "In our tests the cohesive energies of 22 transition metals missed by 0.4 eV per atom on average, and a compound carries its elements' errors in proportion.", "The states at the Fermi level are averaged over about 0.1 eV.", "A label such as Sc1 counts that element's sites, in the structure's order.", "The formation energy is relative to hcp Sc (ferromagnetic in r²SCAN, unlike the real metal; the moments lower that metal by about 40 meV per Sc atom), ferromagnetic fcc Ni and diamond Ge.", "Our list of phases has no other structure of this formula, so none was compared."], "structure": {"cell": {"a": 9.961, "b": 4.021, "c": 13.048, "beta": 109.84}, "sites": [["Sc", "4i", 0.0291, 0, 0.3813], ["Sc", "4i", 0.0971, 0, 0.921], ["Sc", "4i", 0.2402, 0, 0.2277], ["Ni", "4i", 0.2583, 0, 0.6001], ["Ge", "4i", 0.363, 0, 0.4524], ["Ge", "4i", 0.3712, 0, 0.9237], ["Ge", "4i", 0.4677, 0, 0.7624]], "relaxed_in": "r²SCAN", "before_relaxation": {"source": "a calculated one, made by putting other elements into a structure from the Materials Project or the Crystallography Open Database and relaxing it with the learned potential PET-OMat", "space_group": "C2/m", "cell": {"a": 9.988, "b": 4.049, "c": 13.083, "beta": 109.64}, "sites": [["Sc", "4i", 0.0302, 0, 0.3816], ["Sc", "4i", 0.098, 0, 0.9207], ["Sc", "4i", 0.2394, 0, 0.2272], ["Ni", "4i", 0.2586, 0, 0.6035], ["Ge", "4i", 0.362, 0, 0.4529], ["Ge", "4i", 0.3729, 0, 0.925], ["Ge", "4i", 0.4705, 0, 0.7633]]}}, "values": {"formation_energy_eV_per_atom": -0.871, "energy_above_hull_meV_per_atom": 4, "cohesive_energy_eV_per_atom": 4.92, "band_gap_eV": 0.0, "states_at_fermi_level_per_eV_per_atom": 0.44, "unenhanced_sommerfeld_coefficient_mJ_per_K2_per_mol_of_atoms": 1.03, "density_g_per_cm3": 5.56, "volume_Å3_per_atom": 17.56, "magnetic_order": "none", "dimensions_of_bonding": 3, "is_polar": false, "nearest_neighbours_Å": {"Ni–Ge": 2.33, "Ge–Ge": 2.59, "Sc–Ge": 2.72}, "neighbours": {"Sc1": "7 Ge at 2.76 to 3.13 Å, 4 Ni (2 at 2.87, 1 at 2.95 and 1 at 2.99 Å) and 4 Sc (1 at 3.34, 1 at 3.36 and 2 at 3.52 Å)", "Sc2": "7 Ge at 2.72 to 3.03 Å and 8 Sc at 3.26 to 3.76 Å", "Sc3": "6 Ge (3 at 2.77, 1 at 2.87 and 2 at 2.92 Å), 2 Ni at 3.01 Å and 6 Sc at 3.26 to 3.55 Å", "Ni": "4 Ge (2 at 2.33, 1 at 2.42 and 1 at 2.48 Å) and 6 Sc at 2.87 to 3.01 Å", "Ge1": "3 Ni (2 at 2.33 and 1 at 2.48 Å), 1 Ge at 2.59 Å and 6 Sc at 2.77 to 3.13 Å", "Ge2": "2 Ge at 2.59 and 2.66 Å and 7 Sc at 2.72 to 3.03 Å", "Ge3": "1 Ni at 2.42 Å, 1 Ge at 2.59 Å and 7 Sc at 2.76 to 2.92 Å"}, "shortest_distances_of_other_pairs_Å": {"Ni–Ni": 3.26}, "lowest_mixture_of_other_formulas": [{"formula": "ScGe", "space_group": "Cmcm", "share_of_atoms": 0.571, "formation_energy_eV_per_atom": -0.895, "structure_is_from": "the Materials Project"}, {"formula": "ScNiGe", "space_group": "Pnma", "share_of_atoms": 0.429, "formation_energy_eV_per_atom": -0.849, "structure_is_from": "the Materials Project"}], "energy_above_that_mixture_meV_per_atom": 4}, "notes_on_the_results": {"notes": ["The relaxed crystal is itself among the listed phases, one built by analogy with a form of Sc₃NiSi₃.", "No lower state came from starting with parallel or opposed spins."]}, "run_times": {"relaxation_and_ground_state": ["The learned potential PET-OMat, first guess at the structure, which DFT may not use (14 atoms): 8 s on 4 vCPUs (AMD EPYC).", "r²SCAN single point, 3 runs (14 atoms): from 18 s (144 k-points, light settings) to 21 s (36 k-points, spin-polarised) on 4 vCPUs (AMD EPYC), summing to 58 s.", "r²SCAN single point, 10 runs: from 9 s (14 atoms, 192 k-points, light settings) to 44 s (28 atoms, 96 k-points, spin-polarised, light settings) on 16 vCPUs (AMD EPYC), summing to 3.5 min.", "r²SCAN relaxation (14 atoms, 144 k-points, 6 steps): 21 s on 16 vCPUs (AMD EPYC).", "r²SCAN single point with band energies (14 atoms, 200 k-points, bands at 252 k-points): 29 s on 16 vCPUs (AMD EPYC).", "Together these used 73 vCPU-minutes."]}}